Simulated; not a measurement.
{"material": "CuGa₂ with Zn on 3 of 7 Cu sites and Bi on 6 of 14 Ga sites", "family": "alloyed compounds of solder joints and wire bonds", "design": {"compound": "CuGa2", "pad_additive": "Zn", "pad_percent": 40, "solder_additive": "Bi", "solder_percent": 40}, "formula": "Cu4Zn3Ga8Bi6", "started_from": "a measured structure of the plain compound (Zeitschrift für Metallkunde 63, 52, 1972; Crystallography Open Database 1524302)", "space_group_of_that_start": "P4/mmm", "method": "r²SCAN, at 0 K, with the cell and atoms relaxed and without spin–orbit coupling", "check_against_measurements": {"summary": "For plain compounds the change of volume passed its check against diffraction, where differences between two missed by 1.6 percentage points (root mean square, 106 crystals), or 2.1 for those of Fe and Co (19). So did an additive's effect on it in alloys without Fe or Co, missing by 0.8 in 10 series. The heat was compared with calorimetry on 52 crystals, and on 11 additions, whose effects it missed by 3.7 kJ for each mole of atoms, against a bar of 2.5, and the energy above rivals is unchecked.", "properties": {"change of volume": {"bar": "missed, with an error in an additive's effect of 1.01 percentage points in alloys with Fe or Co, the only ones that missed, against a bar of 1 and 1.7 for predicting no change", "least_change_taken_as_resolved": "2.2 percentage points"}, "heat of reaction": {"bar": "missed, with an error in a change of 11 kJ for each mole of atoms, against a bar of 8 and 27 for predicting no change", "least_change_taken_as_resolved": "11.1 kJ/mol of atoms"}}}, "warnings": "The compound is in the lowest of the ordered structures that were tried, which isn't always the one that is known, and it may form only when hot or under pressure. Most measured compounds of Cu, Ni, Fe and Co give out more heat than is calculated, so a positive heat needn't mean that one doesn't form. The rivals are the elements and a list of binary compounds, calculated in the same way, with no solid solutions or ternary compounds. Phonons aren't tested.", "volume_change_on_forming_from_the_solid_elements_percent": -5.5, "heat_of_formation_kJ_per_mole_of_atoms": 8.31, "energy_above_its_rivals_kJ_per_mole_of_atoms": 13.39, "rivals_lowest_mixture_by_shares_of_the_atoms": {"Ga": 0.179, "Bi": 0.286, "Cu5Zn8": 0.232, "CuGa2": 0.304}, "largest_move_of_an_atom_on_relaxing_angstrom": 1.31, "largest_strain_of_the_cells_shape_percent": 18.1, "passes_the_test_of_stability": false, "test_of_stability": "On relaxing, no atom moves by over 0.6 Å and the cell's shape strains by at most 12%. The crystal also lies at most 5 kJ for each mole of atoms above its rivals, or, if the compound without additives already lies above its own rivals, at most 5 kJ more than that.", "volume_cubic_angstrom_per_atom": 20.867, "density_g_per_cm3": 8.571, "structure_before_relaxing": {"cell_angstrom": [[6.9804, 0.0, 0.0], [1.3961, 7.6828, 0.0], [2.7921, 2.3555, 8.1927]], "symbols": ["Cu", "Bi", "Bi", "Zn", "Bi", "Ga", "Cu", "Ga", "Ga", "Cu", "Ga", "Ga", "Zn", "Bi", "Bi", "Zn", "Bi", "Ga", "Cu", "Ga", "Ga"], "fractional_positions": [[0.0, 0.0, 0.0], [0.79857, 0.90286, 0.80214], [0.91571, 0.66857, 0.62643], [0.85714, 0.28571, 0.71429], [0.65571, 0.18857, 0.51643], [0.77286, 0.95429, 0.34071], [0.71429, 0.57143, 0.42857], [0.51286, 0.47429, 0.23071], [0.63, 0.24, 0.055], [0.57143, 0.85714, 0.14286], [0.37, 0.76, 0.945], [0.48714, 0.52571, 0.76929], [0.42857, 0.14286, 0.85714], [0.22714, 0.04571, 0.65929], [0.34429, 0.81143, 0.48357], [0.28571, 0.42857, 0.57143], [0.08429, 0.33143, 0.37357], [0.20143, 0.09714, 0.19786], [0.14286, 0.71429, 0.28571], [0.94143, 0.61714, 0.08786], [0.05857, 0.38286, 0.91214]]}, "structure_after_relaxing": {"cell_angstrom": [[6.5028, 0.0243, -0.1359], [1.3241, 7.0183, 0.1673], [2.3608, 2.4527, 9.6272]], "symbols": ["Cu", "Bi", "Bi", "Zn", "Bi", "Ga", "Cu", "Ga", "Ga", "Cu", "Ga", "Ga", "Zn", "Bi", "Bi", "Zn", "Bi", "Ga", "Cu", "Ga", "Ga"], "fractional_positions": [[0.00609, 0.01104, 0.01333], [0.79812, 0.90451, 0.81994], [0.80264, 0.65267, 0.59102], [0.83204, 0.29838, 0.80678], [0.67802, 0.20312, 0.4433], [0.82472, 0.94923, 0.26873], [0.76904, 0.59722, 0.3308], [0.54596, 0.49946, 0.19073], [0.62757, 0.22751, 0.06721], [0.57552, 0.86264, 0.12781], [0.34557, 0.75947, 0.9736], [0.45267, 0.52077, 0.82516], [0.40517, 0.1398, 0.90306], [0.2515, 0.04615, 0.68108], [0.35719, 0.73896, 0.45422], [0.19288, 0.44562, 0.69471], [0.15011, 0.32069, 0.36074], [0.22485, 0.08125, 0.17443], [0.17269, 0.7221, 0.22457], [0.94059, 0.64644, 0.08013], [0.04703, 0.37297, 0.96864]]}, "additives_sites": "One ordered arrangement, the lowest that the learned potential PET-MAD found on relaxing candidates. It also gave the starting volume.", "run_times": ["search of arrangements with the learned potential PET-MAD (21 atoms): 322 s on 16 vCPUs (Intel Xeon).", "r²SCAN relaxation of the cell, 2 runs (21 atoms): 1,395 to 3,676 s each on 16 vCPUs (AMD EPYC, Intel Xeon).", "r²SCAN bands in the DFT code (21 atoms): 140 s on 16 vCPUs (AMD EPYC)."]}